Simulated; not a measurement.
{"material": "amorphous Si₆₉H₂₀N₁₁ at 2.355 g/cm³", "family": "covalent amorphous films", "design": {"base": "Si", "second": "N", "second_percent": 11, "third": "H", "third_percent": 20, "fourth": null, "fourth_percent": 0, "packing": 101}, "nominal_atomic_percent": {"H": 20.0, "N": 11.0, "Si": 69.0}, "method": "One cell of this glass, which learned potentials quenched from the melt and DFT then relaxed. One cell's values scatter about the glass's. Springs hindered gas molecules from forming while it was hot, and where there is Si they also hinder any O from bonding to C or H. The density is an input. So fast a quench leaves far more dangling bonds than a real film has, and the composition may really crystallise or unmix. VASP then calculated the cells in r²SCAN+rVV10 at one k-point, without spin. A cell counts as relaxed if no force is over 0.15 eV/Å. A learned potential proposes how the ions follow a strain or a field, and directions in which it slides are pinned. That can leave one cell's modulus a fifth too high. The moduli are Voigt's averages, an upper bound. Neighbours are counted within 0.4 Å of the sum of their covalent radii but not across four-membered rings, and their means are over the atoms other than hydrogen. The mean bond length averages each kind of bond's median, and leaves out bonds to hydrogen. The formation energy is from the elements' crystals and molecules, whose runs had their own cutoff and k-meshes, with no correction. The electrons' responses are plain r²SCAN's. The spectrum is of independent electrons on a finer mesh, with the empty bands raised by HSE06's shift. The index is at 633 nm, from ε∞ in a finite field, with that spectrum's dispersion. A defect's absorption can pull a cell's index below √ε∞.", "check_against_measurements": {"summary": "Against measurements on deposited films, at their measured densities, this method's mean error, and its root-mean-square error in a change, were: Young's modulus 15% high and 31% (9 cases, and 4 with no value); index 31% high and 76% (10 cases, and 7 with no value); dielectric constant κ 4% low and 23% (13 cases, and 1 with no value). Over amorphous materials of all sorts, they were 1% high and 2% for 50 bond lengths, and 1% high and 13% for 53 coordination numbers. The index did no better than predicting no change. No formation energy or thermal conductivity was compared.", "properties": {"Young's modulus": {"bar": "missed, with an error in a change of 31%, against a bar of 22% and 143% for predicting no change", "least_change_taken_as_resolved": "37%"}, "dielectric constant κ": {"bar": "missed, with an error in a change of 23%, against a bar of 15% and 40% for predicting no change", "least_change_taken_as_resolved": "27%"}, "mean bond length": {"bar": "missed, with an error in a change of 2.7% among films, against a bar of 2% and 22% for predicting no change", "least_change_taken_as_resolved": "4%"}, "mean coordination number": {"bar": "missed, with an error in a change of 13% (15% among films), against a bar of 10% and 69% for predicting no change", "least_change_taken_as_resolved": "17%"}}, "failed": {"refractive index": "an error in a change of 76%, against a bar of 3.5% and 18% for predicting no change"}}, "atoms_in_the_cell": {"H": 23, "N": 13, "Si": 80}, "density_g_per_cm3": 2.355, "youngs_modulus_gpa": 118.434, "mean_coordination": 3.86, "mean_bond_length_angstrom": 2.211, "formation_energy_ev_per_atom": 0.017, "pressure_gpa": 2.035, "bulk_modulus_gpa": 77.218, "shear_modulus_gpa": 47.588, "failures": [], "structure_from_the_learned_potential": {"cubic_cell_side_angstrom": 12.002, "positions_angstrom": {"H": [[5.401, 0.465, 4.149], [7.257, 4.919, 1.079], [11.662, 2.785, 4.638], [11.612, 2.322, 8.704], [0.953, 5.653, 11.928], [10.932, 3.539, 6.758], [7.55, 11.266, 9.128], [9.003, 7.54, 3.245], [2.92, 1.135, 1.217], [0.864, 1.882, 2.136], [7.971, 0.042, 6.334], [9.033, 6.772, 1.057], [10.524, 9.583, 3.496], [9.245, 10.045, 5.036], [4.691, 5.012, 11.07], [3.193, 9.025, 7.168], [5.046, 11.547, 1.957], [9.838, 4.558, 0.074], [1.46, 4.886, 5.331], [7.779, 5.351, 7.577], [4.194, 8.349, 4.237], [8.398, 3.318, 7.734], [9.169, 4.072, 1.878]], "N": [[10.537, 11.49, 6.429], [7.309, 1.889, 9.709], [1.614, 11.954, 9.362], [3.713, 11.62, 7.419], [11.6, 2.886, 0.106], [0.342, 4.339, 2.389], [9.38, 0.968, 8.317], [9.801, 3.236, 9.918], [10.993, 0.743, 10.52], [10.402, 1.992, 2.443], [9.252, 2.068, 5.603], [8.749, 2.143, 0.11], [0.972, 11.591, 0.099]], "Si": [[4.926, 2.008, 11.571], [8.111, 11.658, 2.663], [3.161, 10.305, 6.399], [2.05, 4.098, 2.763], [10.293, 2.188, 11.211], [10.584, 6.855, 10.599], [2.807, 9.263, 0.931], [2.351, 0.373, 3.561], [1.861, 5.946, 10.779], [10.434, 6.768, 6.402], [1.429, 10.721, 4.931], [2.083, 3.89, 9.701], [3.929, 9.956, 10.873], [7.282, 5.046, 10.757], [3.8, 5.62, 7.152], [10.392, 0.421, 3.203], [0.494, 3.334, 8.103], [8.986, 10.279, 11.068], [9.278, 0.653, 6.638], [5.756, 2.201, 6.268], [5.457, 11.702, 11.335], [0.73, 0.609, 10.728], [1.368, 9.544, 2.911], [4.509, 11.59, 3.344], [6.529, 0.342, 9.345], [2.141, 11.52, 1.357], [6.545, 8.368, 1.304], [7.201, 10.625, 0.625], [4.741, 6.79, 1.681], [6.643, 5.256, 8.55], [1.884, 10.234, 9.579], [0.466, 7.159, 9.343], [1.093, 7.371, 3.613], [7.22, 2.677, 11.272], [11.767, 2.807, 1.808], [0.842, 9.853, 11.674], [8.815, 8.208, 9.976], [2.378, 2.525, 4.515], [11.506, 5.858, 2.718], [9.062, 8.359, 7.619], [6.58, 6.759, 5.001], [6.318, 10.231, 6.002], [5.008, 7.97, 10.309], [3.897, 2.454, 9.427], [10.688, 9.395, 0.466], [8.71, 2.439, 8.854], [2.627, 0.782, 8.177], [0.57, 7.755, 5.898], [11.235, 10.386, 2.452], [7.682, 4.886, 4.25], [10.005, 11.774, 9.465], [9.933, 5.407, 4.483], [4.014, 6.281, 11.518], [1.567, 5.76, 6.549], [7.04, 7.334, 11.242], [11.704, 0.165, 5.341], [11.719, 5.492, 7.909], [1.24, 2.704, 11.424], [4.525, 5.617, 4.967], [4.561, 9.729, 4.653], [0.656, 9.059, 7.915], [10.606, 10.278, 7.718], [6.303, 4.964, 2.234], [4.555, 3.264, 4.61], [5.211, 2.896, 2.397], [10.48, 3.301, 5.365], [9.545, 4.806, 10.647], [7.149, 1.729, 2.944], [1.244, 1.818, 6.461], [3.133, 2.697, 0.994], [10.48, 7.08, 0.908], [8.903, 2.609, 1.786], [5.048, 3.721, 7.873], [3.077, 6.193, 3.248], [7.605, 8.069, 3.352], [5.415, 0.062, 7.24], [7.663, 2.618, 5.033], [5.271, 7.126, 8.211], [7.926, 10.129, 4.372], [6.828, 8.167, 6.862]]}}, "structure_relaxed_by_dft": {"cubic_cell_side_angstrom": 12.002, "positions_angstrom": {"H": [[5.445, 0.45, 4.174], [7.207, 4.91, 1.111], [11.671, 2.802, 4.644], [11.666, 2.137, 8.774], [0.975, 5.702, 11.988], [10.859, 3.546, 6.762], [7.579, 11.25, 9.08], [8.979, 7.541, 3.275], [3.404, 0.305, 0.501], [0.792, 1.949, 2.334], [7.98, 0.024, 6.326], [8.98, 6.771, 1.066], [10.623, 9.697, 3.48], [9.276, 9.982, 5.03], [4.746, 5.037, 11.03], [3.013, 9.075, 7.036], [5.191, 11.503, 1.948], [9.91, 4.524, 0.116], [1.512, 4.836, 5.372], [7.785, 5.393, 7.611], [4.31, 8.365, 4.163], [8.424, 3.357, 7.757], [9.093, 4.124, 1.893]], "N": [[10.551, 11.467, 6.407], [7.344, 1.864, 9.714], [1.555, 11.932, 9.296], [3.697, 11.619, 7.39], [11.623, 2.777, 0.188], [0.319, 4.431, 2.378], [9.403, 0.98, 8.296], [9.832, 3.219, 9.954], [10.948, 0.713, 10.536], [10.329, 2.082, 2.52], [9.239, 2.06, 5.584], [8.723, 2.151, 0.143], [0.953, 11.508, 0.025]], "Si": [[4.888, 2.028, 11.53], [8.121, 11.665, 2.666], [3.125, 10.361, 6.298], [2.055, 4.252, 2.722], [10.284, 2.162, 11.262], [10.584, 6.836, 10.628], [2.734, 9.151, 0.899], [2.482, 0.566, 3.321], [1.87, 5.927, 10.81], [10.413, 6.702, 6.448], [1.542, 10.947, 4.726], [2.033, 3.817, 9.83], [3.903, 9.961, 10.899], [7.298, 5.028, 10.814], [3.798, 5.663, 7.219], [10.396, 0.463, 3.186], [0.451, 3.234, 8.181], [8.963, 10.277, 11.057], [9.284, 0.645, 6.623], [5.764, 2.229, 6.338], [5.465, 11.721, 11.326], [0.686, 0.555, 10.686], [1.401, 9.586, 2.837], [4.577, 11.612, 3.297], [6.554, 0.317, 9.338], [2.249, 11.64, 1.159], [6.552, 8.378, 1.306], [7.205, 10.649, 0.618], [4.709, 6.813, 1.687], [6.672, 5.312, 8.61], [1.872, 10.211, 9.551], [0.445, 7.076, 9.349], [1.043, 7.472, 3.67], [7.2, 2.661, 11.269], [11.727, 2.866, 1.898], [0.803, 9.766, 11.638], [8.823, 8.191, 9.98], [2.343, 2.624, 4.481], [11.48, 5.941, 2.73], [9.06, 8.342, 7.617], [6.551, 6.775, 5.024], [6.319, 10.271, 5.981], [5.022, 7.995, 10.346], [3.866, 2.453, 9.406], [10.639, 9.403, 0.467], [8.745, 2.449, 8.862], [2.596, 0.78, 8.141], [0.522, 7.702, 5.94], [11.288, 10.485, 2.378], [7.633, 4.88, 4.282], [9.973, 11.763, 9.454], [9.909, 5.405, 4.477], [4.032, 6.27, 11.516], [1.568, 5.731, 6.583], [7.061, 7.325, 11.263], [11.7, 0.166, 5.307], [11.724, 5.389, 7.924], [1.275, 2.541, 11.568], [4.485, 5.671, 5.014], [4.564, 9.755, 4.613], [0.625, 8.994, 7.939], [10.599, 10.259, 7.714], [6.241, 4.966, 2.256], [4.511, 3.311, 4.726], [5.145, 2.872, 2.54], [10.466, 3.298, 5.353], [9.559, 4.785, 10.701], [7.113, 1.712, 2.969], [1.221, 1.833, 6.431], [3.192, 2.829, 1.071], [10.426, 7.111, 0.919], [8.843, 2.657, 1.811], [5.07, 3.776, 7.929], [3.048, 6.309, 3.301], [7.58, 8.074, 3.367], [5.402, 0.076, 7.253], [7.634, 2.611, 5.051], [5.274, 7.169, 8.246], [7.949, 10.125, 4.382], [6.813, 8.214, 6.871]]}}, "run_times": ["melt and quenches on learned NEPs in LAMMPS, and an anneal on PET-MAD-S 1.6, 6 runs (116 atoms): 5,629 to 7,673 s each on 4 vCPUs (AMD EPYC).", "r²SCAN+rVV10 relaxation in VASP, 6 runs (116 atoms): 468 to 2,262 s each on 16 vCPUs (AMD EPYC, Intel Xeon).", "r²SCAN response to a field in VASP, 4 runs (116 atoms): 1,038 to 3,232 s each on 16 vCPUs (AMD EPYC, Intel Xeon).", "r²SCAN+rVV10 force constants in VASP, 4 runs (116 atoms): 594 to 1,148 s each on 16 vCPUs (AMD EPYC, Intel Xeon).", "r²SCAN+rVV10 elastic constants in VASP, 6 runs (116 atoms): 834 to 2,010 s each on 16 vCPUs (AMD EPYC, Intel Xeon).", "HSE06 levels in VASP, 4 runs (116 atoms): 101 to 311 s each on 16 vCPUs (AMD EPYC, Intel Xeon).", "r²SCAN optical spectrum in VASP, 4 runs (116 atoms): 474 to 820 s each on 16 vCPUs (AMD EPYC, Intel Xeon)."]}